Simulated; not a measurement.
{"formula": "AcNpO4(OH)2", "space_group": "P-1", "property": "band gap", "method": {"name": "HSE06, without phonons or spin–orbit coupling, but for the values that name the coupling", "program": "dft", "known_error": "In our three tests on gaps that end in an empty f level, HSE06 without spin–orbit coupling lay 0 to 1.1 eV above the measured optical gap."}, "notes": ["The change that spin–orbit coupling makes to the gap is from HSE06 made self-consistent with it.", "Coordinates of k are in the reciprocal axes of the conventional cell."], "values": {"band_gap_eV": 3.21, "gap_type": "indirect", "valence_top_at": "Γ", "conduction_bottom_at": "zone-boundary point k = (0.5, 0.5, 0.5)", "least_direct_gap_eV": 3.26, "least_direct_gap_at": "Γ", "band_gap_with_spin_orbit_eV": 2.85, "least_direct_gap_with_spin_orbit_eV": 2.95}, "structure": {"cell": {"a": 4.848, "b": 5.799, "c": 5.841, "alpha": 67.05, "beta": 74.42, "gamma": 67.17}, "sites": [["Ac", "1a", 0, 0, 0], ["Np", "1h", 0.5, 0.5, 0.5], ["O", "2i", 0.1078, 0.7324, 0.7235], ["O", "2i", 0.2405, 0.5285, 0.2934], ["O", "2i", 0.4539, 0.1713, 0.7399], ["H", "2i", 0.0662, 0.3115, 0.2787]], "relaxed_in": "r²SCAN", "starting_structure": "a calculated one from the Alexandria database"}, "ground_state": {"method": "r²SCAN", "program": "dft", "energy_above_hull_meV_per_atom": 23, "band_gap_eV": 1.4, "band_gap_with_spin_orbit_eV": 1.15, "magnetic_order": "none"}, "run_times": {"this_property": ["HSE06 single point with band energies, 2 runs (10 atoms): 50 s (36 k-points, bands at 2 k-points) and 4.8 min (120 k-points, bands at 6 k-points) on 16 vCPUs.", "HSE06+SOC single point with band energies (10 atoms, 36 k-points, bands at 2 k-points): 3.1 min on 32 vCPUs (Intel Xeon).", "Together these used 3.2 vCPU-hours."]}}